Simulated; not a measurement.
{"material": "amorphous Ti₀.₈La₀.₂O₁.₉ on GaN", "family": "amorphous insulators on GaN and silicon carbide", "design": {"channel": "GaN", "host": "Ti", "guest": "La", "share": 0.2, "nitrogen": 0}, "what": "one periodic stack of amorphous Ti₀.₈La₀.₂O₁.₉ and GaN(0001), with two interfaces", "formula": "Ga120La8Ti32H18N120O85", "method": "Quenched from the melt with the learned potential PET-MAD, and partly relaxed in r²SCAN with the channel's inner planes held. The barriers use this stack's line-up, HSE06 edges for the channel, and dielectric-dependent PBE0 edges for the vibrating glass. The channel is two mirrored halves, whose backs are capped with hydrogen and face each other across a gap.", "check_against_measurements": {"summary": "Barriers for holes were compared with 18 photoemission values from three groups, mostly of simple oxides on GaN. A change of insulator within one group's values was 0.63 eV off, against 1.03 eV for predicting no change, but among the metal oxides alone it was hardly better than predicting no change. Barriers for electrons failed the same check (1.6 eV off, no better than no change), and oxynitrides, the interface's own dipole and the other properties are unchecked.", "properties": {"barrier for holes": {"bar": "missed, with an error in a change of 0.63 eV, where 0.5 was allowed and predicting no change gives 1.03", "least_change_taken_as_resolved": "0.65 eV"}}, "failed": {"barrier for electrons": "an error in a change of 1.63 eV, against a bar of 0.50 and 1.60 for predicting no change"}}, "known_limit": "Against 12 measured cases on GaN and SiC, ten of this method's conduction edges were within about 0.8 eV, as often high as low. MgO's was about 3 eV too low, and that of an oxide of Al and Ti 1.5 eV too high. So a change in the barrier for electrons between insulators was no better than predicting none.", "caveats": ["By our own rule, a cell is partly crystallised if its cations' strongest Bragg peak is over half a perfect crystal's. Glassy ones have 0.15 to 0.4 of it, and some lie between.", "The hybrid's gaps of these glasses can miss those of real films by about 2 eV either way. Silica's is 9.9 eV against a measured 8.9 (Afanas'ev and Stesmans, 2000), and MgO's barriers on GaN are 2.3 eV for holes and 0.1 for electrons, against a measured 1.2 and 2.8 (Supardan and colleagues, 2019)."], "against_photoemission": "This very pair wasn't compared. In the check's TiO₂ on GaN, the insulator's conduction edge over the channel's valence edge is 0.53 eV above one group's measured value, and the barrier for holes is 0.34 eV above one group's measured value. This design may miss by another amount.", "quench_ps": 13.8, "partly_crystallised": false, "strongest_bragg_peak_of_the_cations": 0.263, "barriers_ev": {"electrons": 1.108, "holes": 0.568}, "r2scan_gap_at_one_k_point_ev": 2.113, "largest_force_left_ev_angstrom": 0.098, "structure_from_learned_potential": {"lattice_angstrom": [[9.567, 5.524, 0.0], [-9.567, 5.524, 0.0], [0.0, 0.0, 48.182]], "sites_fractional": [["Ga", 0.995, 0.4963, 0.5796], ["Ga", 0.1524, 0.8212, 0.5834], ["Ga", 0.0006, 0.9978, 0.5842], ["Ga", 0.1667, 0.3393, 0.5828], ["Ga", 0.3333, 0.6674, 0.5794], ["Ga", 0.3376, 0.1665, 0.5815], ["Ga", 0.4986, 0.4968, 0.5798], ["Ga", 0.6644, 0.8308, 0.5813], ["Ga", 0.496, 0.995, 0.5823], ["Ga", 0.6674, 0.3319, 0.5828], ["Ga", 0.8256, 0.6651, 0.58], ["Ga", 0.8295, 0.1591, 0.5844], ["N", 0.1627, 0.6636, 0.5679], ["N", 0.3243, 0.9909, 0.5704], ["N", 0.1679, 0.1691, 0.5715], ["N", 0.3333, 0.4998, 0.5679], ["N", 0.5007, 0.834, 0.568], ["N", 0.5027, 0.3321, 0.5679], ["N", 0.6604, 0.6651, 0.5672], ["N", 0.8345, 0.9966, 0.5697], ["N", 0.6644, 0.1623, 0.57], ["N", 0.8301, 0.4999, 0.5683], ["N", 0.995, 0.8328, 0.5685], ["N", 0.994, 0.3261, 0.5692], ["Ga", 0.166, 0.667, 0.5279], ["Ga", 0.3318, 0.998, 0.529], ["Ga", 0.1664, 0.1669, 0.5293], ["Ga", 0.3332, 0.4997, 0.5278], ["Ga", 0.5007, 0.8339, 0.5279], ["Ga", 0.5011, 0.3333, 0.5279], ["Ga", 0.6659, 0.6669, 0.5275], ["Ga", 0.834, 0.9998, 0.529], ["Ga", 0.667, 0.1662, 0.5291], ["Ga", 0.8325, 0.4998, 0.528], ["Ga", 0.9998, 0.834, 0.5283], ["Ga", 0.9988, 0.3314, 0.5286], ["N", 0.0, 0.5, 0.5151], ["N", 0.1667, 0.8333, 0.5151], ["N", 0.0, 0.0, 0.5151], ["N", 0.1667, 0.3333, 0.5151], ["N", 0.3333, 0.6667, 0.5151], ["N", 0.3333, 0.1667, 0.5151], ["N", 0.5, 0.5, 0.5151], ["N", 0.6667, 0.8333, 0.5151], ["N", 0.5, 0.0, 0.5151], ["N", 0.6667, 0.3333, 0.5151], ["N", 0.8333, 0.6667, 0.5151], ["N", 0.8333, 0.1667, 0.5151], ["Ga", 0.0, 0.5, 0.4745], ["Ga", 0.1667, 0.8333, 0.4745], ["Ga", 0.0, 0.0, 0.4745], ["Ga", 0.1667, 0.3333, 0.4745], ["Ga", 0.3333, 0.6667, 0.4745], ["Ga", 0.3333, 0.1667, 0.4745], ["Ga", 0.5, 0.5, 0.4745], ["Ga", 0.6667, 0.8333, 0.4745], ["Ga", 0.5, 0.0, 0.4745], ["Ga", 0.6667, 0.3333, 0.4745], ["Ga", 0.8333, 0.6667, 0.4745], ["Ga", 0.8333, 0.1667, 0.4745], ["N", 0.1667, 0.6667, 0.4612], ["N", 0.3333, 1.0, 0.4612], ["N", 0.1667, 0.1667, 0.4612], ["N", 0.3333, 0.5, 0.4612], ["N", 0.5, 0.8333, 0.4612], ["N", 0.5, 0.3333, 0.4612], ["N", 0.6667, 0.6667, 0.4612], ["N", 0.8333, 1.0, 0.4612], ["N", 0.6667, 0.1667, 0.4612], ["N", 0.8333, 0.5, 0.4612], ["N", 0.0, 0.8333, 0.4612], ["N", 1.0, 0.3333, 0.4612], ["Ga", 0.1667, 0.6667, 0.4206], ["Ga", 0.3333, 1.0, 0.4206], ["Ga", 0.1667, 0.1667, 0.4206], ["Ga", 0.3333, 0.5, 0.4206], ["Ga", 0.5, 0.8333, 0.4206], ["Ga", 0.5, 0.3333, 0.4206], ["Ga", 0.6667, 0.6667, 0.4206], ["Ga", 0.8333, 1.0, 0.4206], ["Ga", 0.6667, 0.1667, 0.4206], ["Ga", 0.8333, 0.5, 0.4206], ["Ga", 0.0, 0.8333, 0.4206], ["Ga", 1.0, 0.3333, 0.4206], ["N", 0.0, 0.5, 0.4073], ["N", 0.1667, 0.8333, 0.4073], ["N", 0.0, 0.0, 0.4073], ["N", 0.1667, 0.3333, 0.4073], ["N", 0.3333, 0.6667, 0.4073], ["N", 0.3333, 0.1667, 0.4073], ["N", 0.5, 0.5, 0.4073], ["N", 0.6667, 0.8333, 0.4073], ["N", 0.5, 0.0, 0.4073], ["N", 0.6667, 0.3333, 0.4073], ["N", 0.8333, 0.6667, 0.4073], ["N", 0.8333, 0.1667, 0.4073], ["Ga", 0.0, 0.5, 0.3667], ["Ga", 0.1667, 0.8333, 0.3667], ["Ga", 0.0, 0.0, 0.3667], ["Ga", 0.1667, 0.3333, 0.3667], ["Ga", 0.3333, 0.6667, 0.3667], ["Ga", 0.3333, 0.1667, 0.3667], ["Ga", 0.5, 0.5, 0.3667], ["Ga", 0.6667, 0.8333, 0.3667], ["Ga", 0.5, 0.0, 0.3667], ["Ga", 0.6667, 0.3333, 0.3667], ["Ga", 0.8333, 0.6667, 0.3667], ["Ga", 0.8333, 0.1667, 0.3667], ["N", 0.1667, 0.6667, 0.3534], ["N", 0.3333, 1.0, 0.3534], ["N", 0.1667, 0.1667, 0.3534], ["N", 0.3333, 0.5, 0.3534], ["N", 0.5, 0.8333, 0.3534], ["N", 0.5, 0.3333, 0.3534], ["N", 0.6667, 0.6667, 0.3534], ["N", 0.8333, 1.0, 0.3534], ["N", 0.6667, 0.1667, 0.3534], ["N", 0.8333, 0.5, 0.3534], ["N", 0.0, 0.8333, 0.3534], ["N", 1.0, 0.3333, 0.3534], ["H", 0.3333, 1.0, 0.3323], ["H", 0.1667, 0.1667, 0.3323], ["H", 0.3333, 0.5, 0.3323], ["H", 0.5, 0.8333, 0.3323], ["H", 0.6667, 0.6667, 0.3323], ["H", 0.6667, 0.1667, 0.3323], ["H", 0.8333, 0.5, 0.3323], ["H", 0.0, 0.8333, 0.3323], ["H", 1.0, 0.3333, 0.3323], ["Ga", 0.0006, 0.5027, 1.0], ["Ga", 0.1724, 0.8402, 0.9981], ["Ga", 0.001, 0.0028, 0.0], ["Ga", 0.1643, 0.3356, 0.0013], ["Ga", 0.3365, 0.6673, 0.998], ["Ga", 0.3351, 0.1727, 0.9985], ["Ga", 0.5018, 0.5022, 0.0005], ["Ga", 0.6695, 0.8337, 0.0028], ["Ga", 0.5029, 0.999, 0.0027], ["Ga", 0.6661, 0.3363, 0.9995], ["Ga", 0.8381, 0.668, 0.0005], ["Ga", 0.8351, 0.1688, 0.0016], ["N", 0.1701, 0.6706, 0.0112], ["N", 0.3369, 0.005, 0.0126], ["N", 0.1673, 0.1692, 0.013], ["N", 0.3329, 0.5012, 0.0134], ["N", 0.4994, 0.8308, 0.0145], ["N", 0.501, 0.3359, 0.0134], ["N", 0.6715, 0.6671, 0.0138], ["N", 0.8355, 0.0033, 0.0141], ["N", 0.6687, 0.1707, 0.0133], ["N", 0.8342, 0.5005, 0.0135], ["N", 0.0043, 0.836, 0.0132], ["N", 0.9983, 0.3359, 0.0142], ["Ga", 0.1677, 0.6677, 0.0529], ["Ga", 0.333, 0.0007, 0.0535], ["Ga", 0.1671, 0.1669, 0.0536], ["Ga", 0.3335, 0.5007, 0.0538], ["Ga", 0.4991, 0.8321, 0.0545], ["Ga", 0.5, 0.3334, 0.0537], ["Ga", 0.6675, 0.6661, 0.0542], ["Ga", 0.8343, 0.0006, 0.0545], ["Ga", 0.6673, 0.168, 0.0541], ["Ga", 0.8334, 0.4999, 0.0539], ["Ga", 0.0008, 0.8336, 0.0536], ["Ga", 1.0, 0.334, 0.0544], ["N", 0.0, 0.5, 0.0672], ["N", 0.1667, 0.8333, 0.0672], ["N", 0.0, 0.0, 0.0672], ["N", 0.1667, 0.3333, 0.0672], ["N", 0.3333, 0.6667, 0.0672], ["N", 0.3333, 0.1667, 0.0672], ["N", 0.5, 0.5, 0.0672], ["N", 0.6667, 0.8333, 0.0672], ["N", 0.5, 0.0, 0.0672], ["N", 0.6667, 0.3333, 0.0672], ["N", 0.8333, 0.6667, 0.0672], ["N", 0.8333, 0.1667, 0.0672], ["Ga", 0.0, 0.5, 0.1078], ["Ga", 0.1667, 0.8333, 0.1078], ["Ga", 0.0, 0.0, 0.1078], ["Ga", 0.1667, 0.3333, 0.1078], ["Ga", 0.3333, 0.6667, 0.1078], ["Ga", 0.3333, 0.1667, 0.1078], ["Ga", 0.5, 0.5, 0.1078], ["Ga", 0.6667, 0.8333, 0.1078], ["Ga", 0.5, 0.0, 0.1078], ["Ga", 0.6667, 0.3333, 0.1078], ["Ga", 0.8333, 0.6667, 0.1078], ["Ga", 0.8333, 0.1667, 0.1078], ["N", 0.1667, 0.6667, 0.1211], ["N", 0.3333, 1.0, 0.1211], ["N", 0.1667, 0.1667, 0.1211], ["N", 0.3333, 0.5, 0.1211], ["N", 0.5, 0.8333, 0.1211], ["N", 0.5, 0.3333, 0.1211], ["N", 0.6667, 0.6667, 0.1211], ["N", 0.8333, 1.0, 0.1211], ["N", 0.6667, 0.1667, 0.1211], ["N", 0.8333, 0.5, 0.1211], ["N", 0.0, 0.8333, 0.1211], ["N", 1.0, 0.3333, 0.1211], ["Ga", 0.1667, 0.6667, 0.1617], ["Ga", 0.3333, 1.0, 0.1617], ["Ga", 0.1667, 0.1667, 0.1617], ["Ga", 0.3333, 0.5, 0.1617], ["Ga", 0.5, 0.8333, 0.1617], ["Ga", 0.5, 0.3333, 0.1617], ["Ga", 0.6667, 0.6667, 0.1617], ["Ga", 0.8333, 1.0, 0.1617], ["Ga", 0.6667, 0.1667, 0.1617], ["Ga", 0.8333, 0.5, 0.1617], ["Ga", 0.0, 0.8333, 0.1617], ["Ga", 1.0, 0.3333, 0.1617], ["N", 0.0, 0.5, 0.175], ["N", 0.1667, 0.8333, 0.175], ["N", 0.0, 0.0, 0.175], ["N", 0.1667, 0.3333, 0.175], ["N", 0.3333, 0.6667, 0.175], ["N", 0.3333, 0.1667, 0.175], ["N", 0.5, 0.5, 0.175], ["N", 0.6667, 0.8333, 0.175], ["N", 0.5, 0.0, 0.175], ["N", 0.6667, 0.3333, 0.175], ["N", 0.8333, 0.6667, 0.175], ["N", 0.8333, 0.1667, 0.175], ["Ga", 0.0, 0.5, 0.2156], ["Ga", 0.1667, 0.8333, 0.2156], ["Ga", 0.0, 0.0, 0.2156], ["Ga", 0.1667, 0.3333, 0.2156], ["Ga", 0.3333, 0.6667, 0.2156], ["Ga", 0.3333, 0.1667, 0.2156], ["Ga", 0.5, 0.5, 0.2156], ["Ga", 0.6667, 0.8333, 0.2156], ["Ga", 0.5, 0.0, 0.2156], ["Ga", 0.6667, 0.3333, 0.2156], ["Ga", 0.8333, 0.6667, 0.2156], ["Ga", 0.8333, 0.1667, 0.2156], ["N", 0.1667, 0.6667, 0.2289], ["N", 0.3333, 1.0, 0.2289], ["N", 0.1667, 0.1667, 0.2289], ["N", 0.3333, 0.5, 0.2289], ["N", 0.5, 0.8333, 0.2289], ["N", 0.5, 0.3333, 0.2289], ["N", 0.6667, 0.6667, 0.2289], ["N", 0.8333, 1.0, 0.2289], ["N", 0.6667, 0.1667, 0.2289], ["N", 0.8333, 0.5, 0.2289], ["N", 0.0, 0.8333, 0.2289], ["N", 1.0, 0.3333, 0.2289], ["H", 0.3333, 1.0, 0.2501], ["H", 0.1667, 0.1667, 0.2501], ["H", 0.3333, 0.5, 0.2501], ["H", 0.5, 0.8333, 0.2501], ["H", 0.6667, 0.6667, 0.2501], ["H", 0.6667, 0.1667, 0.2501], ["H", 0.8333, 0.5, 0.2501], ["H", 0.0, 0.8333, 0.2501], ["H", 1.0, 0.3333, 0.2501], ["O", 0.6665, 0.3559, 0.9612], ["Ti", 0.3982, 0.2642, 0.8724], ["Ti", 0.8319, 0.3911, 0.6475], ["O", 0.4823, 0.5797, 0.9119], ["La", 0.6774, 0.6673, 0.8814], ["O", 0.2548, 0.9212, 0.7137], ["O", 0.6016, 0.081, 0.8032], ["O", 0.4138, 0.9376, 0.671], ["O", 0.4732, 0.6752, 0.6585], ["O", 0.5994, 0.3512, 0.7163], ["O", 0.2597, 0.7687, 0.7787], ["O", 0.0715, 0.3176, 0.9127], ["O", 0.3622, 0.6712, 0.9597], ["Ti", 0.9929, 0.538, 0.8514], ["La", 0.7973, 0.0484, 0.8343], ["O", 0.8495, 0.361, 0.9182], ["Ti", 0.1588, 0.5323, 0.6362], ["O", 0.9953, 0.2145, 0.8546], ["Ti", 0.0865, 0.6977, 0.7897], ["Ti", 0.1214, 0.3479, 0.875], ["O", 0.5511, 0.2557, 0.893], ["Ti", 0.9789, 0.3297, 0.9435], ["O", 0.6791, 0.1119, 0.8667], ["O", 0.6501, 0.9454, 0.7505], ["O", 0.2442, 0.7016, 0.6621], ["O", 0.2124, 0.1516, 0.6989], ["O", 0.066, 0.8358, 0.8064], ["Ti", 0.0091, 0.8469, 0.9467], ["O", 0.8144, 0.6731, 0.7132], ["O", 0.876, 0.2125, 0.7909], ["La", 0.4115, 0.0708, 0.9307], ["La", 0.9051, 0.0725, 0.7574], ["Ti", 0.6255, 0.924, 0.7128], ["O", 0.8725, 0.667, 0.9618], ["O", 0.1886, 0.4103, 0.6187], ["O", 0.989, 0.9836, 0.9622], ["O", 0.6488, 0.8201, 0.6204], ["O", 0.8728, 0.5667, 0.6589], ["O", 0.3474, 0.1026, 0.7557], ["Ti", 0.7177, 0.2685, 0.888], ["Ti", 0.8903, 0.8493, 0.7008], ["Ti", 0.7943, 0.9799, 0.6462], ["O", 0.0363, 0.2961, 0.7199], ["O", 0.0204, 0.5507, 0.8135], ["O", 0.4962, 0.4715, 0.7962], ["Ti", 0.0568, 0.4523, 0.7005], ["Ti", 0.9056, 0.8299, 0.8186], ["La", 0.4572, 0.968, 0.7646], ["O", 0.3251, 0.1397, 0.8472], ["O", 0.5456, 0.4443, 0.8568], ["O", 0.9976, 0.4903, 0.618], ["O", 0.7416, 0.2705, 0.6748], ["O", 0.3219, 0.6905, 0.6169], ["O", 0.487, 0.239, 0.6664], ["O", 0.645, 0.0947, 0.917], ["O", 0.5282, 0.9941, 0.9645], ["Ti", 0.4294, 0.3381, 0.6458], ["Ti", 0.9263, 0.6006, 0.7241], ["O", 0.0341, 0.851, 0.6755], ["O", 0.964, 0.6352, 0.7595], ["Ti", 0.6717, 0.9993, 0.9458], ["O", 0.7822, 0.6681, 0.6174], ["O", 0.6058, 0.8543, 0.918], ["O", 0.0151, 0.6994, 0.8614], ["O", 0.8156, 0.3936, 0.8606], ["Ti", 0.9317, 0.7339, 0.6422], ["O", 0.1337, 0.3412, 0.9635], ["Ti", 0.1127, 0.0654, 0.6558], ["Ti", 0.4402, 0.8179, 0.6467], ["Ti", 0.8053, 0.4871, 0.9402], ["Ti", 0.2096, 0.3001, 0.7172], ["O", 0.1297, 0.5115, 0.8661], ["O", 0.6753, 0.3774, 0.801], ["O", 0.502, 0.5264, 0.963], ["O", 0.4917, 0.7354, 0.712], ["O", 0.3442, 0.196, 0.9609], ["O", 0.7047, 0.3359, 0.6201], ["Ti", 0.6144, 0.4795, 0.8211], ["Ti", 0.2052, 0.0449, 0.7302], ["O", 0.072, 0.7667, 0.619], ["O", 0.0888, 0.6468, 0.7051], ["O", 0.6485, 0.9455, 0.6675], ["O", 0.668, 0.8383, 0.9646], ["O", 0.0148, 0.9272, 0.7318], ["O", 0.8608, 0.9335, 0.7961], ["Ti", 0.5625, 0.9401, 0.8866], ["O", 0.9786, 0.4798, 0.9613], ["O", 0.3919, 0.9202, 0.8898], ["O", 0.0165, 0.415, 0.6649], ["O", 0.9358, 0.9203, 0.8502], ["O", 0.0068, 0.9834, 0.6233], ["O", 0.2866, 0.1434, 0.9028], ["O", 0.781, 0.78, 0.6626], ["O", 0.2417, 0.2491, 0.649], ["Ti", 0.433, 0.0839, 0.6462], ["O", 0.7503, 0.6615, 0.8278], ["O", 0.5297, 0.5021, 0.6702], ["O", 0.1777, 0.2022, 0.7486], ["O", 0.5063, 0.4904, 0.6185], ["O", 0.4052, 0.193, 0.6176], ["O", 0.4857, 0.9779, 0.621], ["La", 0.5013, 0.3443, 0.7593], ["O", 0.8379, 0.1611, 0.9611], ["Ti", 0.4343, 0.5702, 0.6956], ["Ti", 0.214, 0.8384, 0.6805], ["La", 0.3043, 0.3434, 0.9318], ["O", 0.2433, 0.48, 0.6931], ["O", 0.6217, 0.8493, 0.8626], ["Ti", 0.5135, 0.68, 0.9439], ["O", 0.8814, 0.4163, 0.7188], ["O", 0.9551, 0.0505, 0.6708], ["O", 0.2445, 0.9921, 0.6529], ["O", 0.5769, 0.0609, 0.7131], ["O", 0.1791, 0.871, 0.9596], ["O", 0.3996, 0.436, 0.7235], ["O", 0.8266, 0.1188, 0.6221], ["La", 0.1492, 0.9323, 0.8713], ["Ti", 0.6201, 0.6533, 0.6423], ["O", 0.801, 0.9406, 0.7127], ["Ti", 0.6844, 0.2591, 0.7127], ["Ti", 0.7293, 0.2456, 0.7903], ["O", 0.2878, 0.352, 0.8783], ["O", 0.745, 0.5438, 0.9125], ["O", 0.667, 0.2305, 0.7552], ["O", 0.0038, 0.8568, 0.9107]]}, "structure_after_r2scan": {"lattice_angstrom": [[9.567, 5.524, 0.0], [-9.567, 5.524, 0.0], [0.0, 0.0, 48.182]], "sites_fractional": [["Ga", 0.9969, 0.497, 0.5804], ["Ga", 0.1533, 0.8219, 0.584], ["Ga", 0.0016, 0.9985, 0.5841], ["Ga", 0.1677, 0.34, 0.5832], ["Ga", 0.334, 0.6678, 0.5804], ["Ga", 0.34, 0.1677, 0.5818], ["Ga", 0.4998, 0.4972, 0.58], ["Ga", 0.6646, 0.8308, 0.5816], ["Ga", 0.4981, 0.996, 0.5821], ["Ga", 0.6691, 0.332, 0.5829], ["Ga", 0.8266, 0.6653, 0.5802], ["Ga", 0.8307, 0.1595, 0.5845], ["N", 0.164, 0.6644, 0.5684], ["N", 0.3257, 0.992, 0.5706], ["N", 0.1698, 0.1699, 0.5716], ["N", 0.3344, 0.5007, 0.5682], ["N", 0.5009, 0.8336, 0.5681], ["N", 0.5046, 0.333, 0.5679], ["N", 0.6616, 0.6657, 0.5673], ["N", 0.835, 0.9966, 0.5697], ["N", 0.6661, 0.163, 0.5697], ["N", 0.8322, 0.5006, 0.5686], ["N", 0.9961, 0.833, 0.5687], ["N", 0.9954, 0.327, 0.5695], ["Ga", 0.1663, 0.6671, 0.5282], ["Ga", 0.3318, 0.9981, 0.5292], ["Ga", 0.1668, 0.1673, 0.5295], ["Ga", 0.3333, 0.5, 0.528], ["Ga", 0.5006, 0.8337, 0.528], ["Ga", 0.5013, 0.3335, 0.528], ["Ga", 0.666, 0.667, 0.5276], ["Ga", 0.8339, 0.9998, 0.529], ["Ga", 0.6672, 0.1663, 0.529], ["Ga", 0.8328, 0.4999, 0.5282], ["Ga", 1.0, 0.8339, 0.5285], ["Ga", 0.999, 0.3316, 0.5288], ["N", 0.0, 0.5, 0.5151], ["N", 0.1667, 0.8333, 0.5151], ["N", 0.0, 0.0, 0.5151], ["N", 0.1667, 0.3333, 0.5151], ["N", 0.3333, 0.6667, 0.5151], ["N", 0.3333, 0.1667, 0.5151], ["N", 0.5, 0.5, 0.5151], ["N", 0.6667, 0.8333, 0.5151], ["N", 0.5, 0.0, 0.5151], ["N", 0.6667, 0.3333, 0.5151], ["N", 0.8333, 0.6667, 0.5151], ["N", 0.8333, 0.1667, 0.5151], ["Ga", 0.0, 0.5, 0.4745], ["Ga", 0.1667, 0.8333, 0.4745], ["Ga", 0.0, 0.0, 0.4745], ["Ga", 0.1667, 0.3333, 0.4745], ["Ga", 0.3333, 0.6667, 0.4745], ["Ga", 0.3333, 0.1667, 0.4745], ["Ga", 0.5, 0.5, 0.4745], ["Ga", 0.6667, 0.8333, 0.4745], ["Ga", 0.5, 0.0, 0.4745], ["Ga", 0.6667, 0.3333, 0.4745], ["Ga", 0.8333, 0.6667, 0.4745], ["Ga", 0.8333, 0.1667, 0.4745], ["N", 0.1667, 0.6667, 0.4612], ["N", 0.3333, 1.0, 0.4612], ["N", 0.1667, 0.1667, 0.4612], ["N", 0.3333, 0.5, 0.4612], ["N", 0.5, 0.8333, 0.4612], ["N", 0.5, 0.3333, 0.4612], ["N", 0.6667, 0.6667, 0.4612], ["N", 0.8333, 1.0, 0.4612], ["N", 0.6667, 0.1667, 0.4612], ["N", 0.8333, 0.5, 0.4612], ["N", 0.0, 0.8333, 0.4612], ["N", 1.0, 0.3333, 0.4612], ["Ga", 0.1667, 0.6667, 0.4206], ["Ga", 0.3333, 1.0, 0.4206], ["Ga", 0.1667, 0.1667, 0.4206], ["Ga", 0.3333, 0.5, 0.4206], ["Ga", 0.5, 0.8333, 0.4206], ["Ga", 0.5, 0.3333, 0.4206], ["Ga", 0.6667, 0.6667, 0.4206], ["Ga", 0.8333, 1.0, 0.4206], ["Ga", 0.6667, 0.1667, 0.4206], ["Ga", 0.8333, 0.5, 0.4206], ["Ga", 0.0, 0.8333, 0.4206], ["Ga", 1.0, 0.3333, 0.4206], ["N", 0.0, 0.5, 0.4073], ["N", 0.1667, 0.8333, 0.4073], ["N", 0.0, 0.0, 0.4073], ["N", 0.1667, 0.3333, 0.4073], ["N", 0.3333, 0.6667, 0.4073], ["N", 0.3333, 0.1667, 0.4073], ["N", 0.5, 0.5, 0.4073], ["N", 0.6667, 0.8333, 0.4073], ["N", 0.5, 0.0, 0.4073], ["N", 0.6667, 0.3333, 0.4073], ["N", 0.8333, 0.6667, 0.4073], ["N", 0.8333, 0.1667, 0.4073], ["Ga", 0.0, 0.5, 0.3667], ["Ga", 0.1667, 0.8333, 0.3667], ["Ga", 0.0, 0.0, 0.3667], ["Ga", 0.1667, 0.3333, 0.3667], ["Ga", 0.3333, 0.6667, 0.3667], ["Ga", 0.3333, 0.1667, 0.3667], ["Ga", 0.5, 0.5, 0.3667], ["Ga", 0.6667, 0.8333, 0.3667], ["Ga", 0.5, 0.0, 0.3667], ["Ga", 0.6667, 0.3333, 0.3667], ["Ga", 0.8333, 0.6667, 0.3667], ["Ga", 0.8333, 0.1667, 0.3667], ["N", 0.1667, 0.6667, 0.3534], ["N", 0.3333, 1.0, 0.3534], ["N", 0.1667, 0.1667, 0.3534], ["N", 0.3333, 0.5, 0.3534], ["N", 0.5, 0.8333, 0.3534], ["N", 0.5, 0.3333, 0.3534], ["N", 0.6667, 0.6667, 0.3534], ["N", 0.8333, 1.0, 0.3534], ["N", 0.6667, 0.1667, 0.3534], ["N", 0.8333, 0.5, 0.3534], ["N", 0.0, 0.8333, 0.3534], ["N", 1.0, 0.3333, 0.3534], ["H", 0.3333, 1.0, 0.3323], ["H", 0.1667, 0.1667, 0.3323], ["H", 0.3333, 0.5, 0.3323], ["H", 0.5, 0.8333, 0.3323], ["H", 0.6667, 0.6667, 0.3323], ["H", 0.6667, 0.1667, 0.3323], ["H", 0.8333, 0.5, 0.3323], ["H", 0.0, 0.8333, 0.3323], ["H", 1.0, 0.3333, 0.3323], ["Ga", 0.9993, 0.5015, 0.9997], ["Ga", 0.1725, 0.8396, 0.9988], ["Ga", 0.0003, 0.0015, 0.9998], ["Ga", 0.163, 0.335, 0.0009], ["Ga", 0.3354, 0.6665, 0.9984], ["Ga", 0.3345, 0.1725, 0.9984], ["Ga", 0.5006, 0.5016, 0.0002], ["Ga", 0.6686, 0.8329, 0.0023], ["Ga", 0.5023, 0.9988, 0.0026], ["Ga", 0.6655, 0.3362, 0.9995], ["Ga", 0.8381, 0.6671, 0.0004], ["Ga", 0.8342, 0.1678, 0.0011], ["N", 0.1689, 0.6692, 0.0115], ["N", 0.3371, 0.0054, 0.0129], ["N", 0.1664, 0.1686, 0.0129], ["N", 0.3318, 0.5002, 0.0134], ["N", 0.4993, 0.8306, 0.0144], ["N", 0.5006, 0.3359, 0.0134], ["N", 0.6712, 0.6668, 0.0135], ["N", 0.8348, 0.0024, 0.0138], ["N", 0.6686, 0.1704, 0.0132], ["N", 0.8337, 0.4999, 0.0136], ["N", 0.0037, 0.8353, 0.0134], ["N", 0.9971, 0.335, 0.0141], ["Ga", 0.1673, 0.6673, 0.0529], ["Ga", 0.3332, 0.0011, 0.0536], ["Ga", 0.1669, 0.1669, 0.0534], ["Ga", 0.3332, 0.5003, 0.0536], ["Ga", 0.4992, 0.8322, 0.0543], ["Ga", 0.4999, 0.3335, 0.0536], ["Ga", 0.6675, 0.6661, 0.0539], ["Ga", 0.8342, 0.0006, 0.0541], ["Ga", 0.6674, 0.168, 0.0539], ["Ga", 0.8333, 0.4998, 0.0538], ["Ga", 0.0006, 0.8335, 0.0536], ["Ga", 0.9997, 0.3338, 0.0542], ["N", 0.0, 0.5, 0.0672], ["N", 0.1667, 0.8333, 0.0672], ["N", 0.0, 0.0, 0.0672], ["N", 0.1667, 0.3333, 0.0672], ["N", 0.3333, 0.6667, 0.0672], ["N", 0.3333, 0.1667, 0.0672], ["N", 0.5, 0.5, 0.0672], ["N", 0.6667, 0.8333, 0.0672], ["N", 0.5, 0.0, 0.0672], ["N", 0.6667, 0.3333, 0.0672], ["N", 0.8333, 0.6667, 0.0672], ["N", 0.8333, 0.1667, 0.0672], ["Ga", 0.0, 0.5, 0.1078], ["Ga", 0.1667, 0.8333, 0.1078], ["Ga", 0.0, 0.0, 0.1078], ["Ga", 0.1667, 0.3333, 0.1078], ["Ga", 0.3333, 0.6667, 0.1078], ["Ga", 0.3333, 0.1667, 0.1078], ["Ga", 0.5, 0.5, 0.1078], ["Ga", 0.6667, 0.8333, 0.1078], ["Ga", 0.5, 0.0, 0.1078], ["Ga", 0.6667, 0.3333, 0.1078], ["Ga", 0.8333, 0.6667, 0.1078], ["Ga", 0.8333, 0.1667, 0.1078], ["N", 0.1667, 0.6667, 0.1211], ["N", 0.3333, 1.0, 0.1211], ["N", 0.1667, 0.1667, 0.1211], ["N", 0.3333, 0.5, 0.1211], ["N", 0.5, 0.8333, 0.1211], ["N", 0.5, 0.3333, 0.1211], ["N", 0.6667, 0.6667, 0.1211], ["N", 0.8333, 1.0, 0.1211], ["N", 0.6667, 0.1667, 0.1211], ["N", 0.8333, 0.5, 0.1211], ["N", 0.0, 0.8333, 0.1211], ["N", 1.0, 0.3333, 0.1211], ["Ga", 0.1667, 0.6667, 0.1617], ["Ga", 0.3333, 1.0, 0.1617], ["Ga", 0.1667, 0.1667, 0.1617], ["Ga", 0.3333, 0.5, 0.1617], ["Ga", 0.5, 0.8333, 0.1617], ["Ga", 0.5, 0.3333, 0.1617], ["Ga", 0.6667, 0.6667, 0.1617], ["Ga", 0.8333, 1.0, 0.1617], ["Ga", 0.6667, 0.1667, 0.1617], ["Ga", 0.8333, 0.5, 0.1617], ["Ga", 0.0, 0.8333, 0.1617], ["Ga", 1.0, 0.3333, 0.1617], ["N", 0.0, 0.5, 0.175], ["N", 0.1667, 0.8333, 0.175], ["N", 0.0, 0.0, 0.175], ["N", 0.1667, 0.3333, 0.175], ["N", 0.3333, 0.6667, 0.175], ["N", 0.3333, 0.1667, 0.175], ["N", 0.5, 0.5, 0.175], ["N", 0.6667, 0.8333, 0.175], ["N", 0.5, 0.0, 0.175], ["N", 0.6667, 0.3333, 0.175], ["N", 0.8333, 0.6667, 0.175], ["N", 0.8333, 0.1667, 0.175], ["Ga", 0.0, 0.5, 0.2156], ["Ga", 0.1667, 0.8333, 0.2156], ["Ga", 0.0, 0.0, 0.2156], ["Ga", 0.1667, 0.3333, 0.2156], ["Ga", 0.3333, 0.6667, 0.2156], ["Ga", 0.3333, 0.1667, 0.2156], ["Ga", 0.5, 0.5, 0.2156], ["Ga", 0.6667, 0.8333, 0.2156], ["Ga", 0.5, 0.0, 0.2156], ["Ga", 0.6667, 0.3333, 0.2156], ["Ga", 0.8333, 0.6667, 0.2156], ["Ga", 0.8333, 0.1667, 0.2156], ["N", 0.1667, 0.6667, 0.2289], ["N", 0.3333, 1.0, 0.2289], ["N", 0.1667, 0.1667, 0.2289], ["N", 0.3333, 0.5, 0.2289], ["N", 0.5, 0.8333, 0.2289], ["N", 0.5, 0.3333, 0.2289], ["N", 0.6667, 0.6667, 0.2289], ["N", 0.8333, 1.0, 0.2289], ["N", 0.6667, 0.1667, 0.2289], ["N", 0.8333, 0.5, 0.2289], ["N", 0.0, 0.8333, 0.2289], ["N", 1.0, 0.3333, 0.2289], ["H", 0.3333, 1.0, 0.2501], ["H", 0.1667, 0.1667, 0.2501], ["H", 0.3333, 0.5, 0.2501], ["H", 0.5, 0.8333, 0.2501], ["H", 0.6667, 0.6667, 0.2501], ["H", 0.6667, 0.1667, 0.2501], ["H", 0.8333, 0.5, 0.2501], ["H", 0.0, 0.8333, 0.2501], ["H", 1.0, 0.3333, 0.2501], ["O", 0.6646, 0.3547, 0.9613], ["Ti", 0.3897, 0.2555, 0.8719], ["Ti", 0.8365, 0.3881, 0.6474], ["O", 0.4703, 0.5745, 0.9117], ["La", 0.6593, 0.6539, 0.88], ["O", 0.2469, 0.9009, 0.7124], ["O", 0.5723, 0.0457, 0.8021], ["O", 0.422, 0.9415, 0.6697], ["O", 0.4764, 0.6753, 0.6592], ["O", 0.6672, 0.3953, 0.7198], ["O", 0.2274, 0.732, 0.7719], ["O", 0.0671, 0.3153, 0.9121], ["O", 0.3565, 0.6699, 0.9602], ["Ti", 0.9869, 0.529, 0.8487], ["La", 0.7957, 0.0331, 0.8342], ["O", 0.8434, 0.3572, 0.9181], ["Ti", 0.159, 0.5267, 0.638], ["O", 0.9875, 0.2096, 0.8546], ["Ti", 0.0575, 0.6641, 0.7847], ["Ti", 0.1155, 0.345, 0.8743], ["O", 0.5471, 0.2519, 0.8921], ["Ti", 0.974, 0.327, 0.9429], ["O", 0.673, 0.1053, 0.8655], ["O", 0.6547, 0.9382, 0.7501], ["O", 0.2402, 0.6994, 0.6634], ["O", 0.2111, 0.1347, 0.6982], ["O", 0.0487, 0.8094, 0.8008], ["Ti", 0.0125, 0.8435, 0.9471], ["O", 0.8245, 0.6725, 0.7125], ["O", 0.8527, 0.1877, 0.7912], ["La", 0.4102, 0.0722, 0.9306], ["La", 0.9055, 0.0656, 0.7573], ["Ti", 0.6302, 0.9132, 0.7129], ["O", 0.8741, 0.6644, 0.9621], ["O", 0.1892, 0.4077, 0.6192], ["O", 0.9883, 0.9791, 0.9621], ["O", 0.647, 0.8193, 0.6205], ["O", 0.8724, 0.5612, 0.6593], ["O", 0.346, 0.0761, 0.7553], ["Ti", 0.7134, 0.2629, 0.8871], ["Ti", 0.9005, 0.8456, 0.7016], ["Ti", 0.8009, 0.9814, 0.6459], ["O", 0.0536, 0.2807, 0.7228], ["O", 0.0113, 0.5315, 0.8109], ["O", 0.4919, 0.4571, 0.7945], ["Ti", 0.0518, 0.4307, 0.7025], ["Ti", 0.9013, 0.8141, 0.8173], ["La", 0.4391, 0.931, 0.7626], ["O", 0.3159, 0.1287, 0.8471], ["O", 0.5349, 0.4349, 0.8554], ["O", 0.002, 0.4917, 0.6188], ["O", 0.7349, 0.2623, 0.6738], ["O", 0.3238, 0.6892, 0.618], ["O", 0.4905, 0.2413, 0.6675], ["O", 0.642, 0.0915, 0.916], ["O", 0.5261, 0.9951, 0.9645], ["Ti", 0.4336, 0.34, 0.646], ["Ti", 0.8685, 0.5362, 0.7242], ["O", 0.0402, 0.856, 0.6742], ["O", 0.9041, 0.5755, 0.7594], ["Ti", 0.6663, 0.996, 0.9453], ["O", 0.7841, 0.6669, 0.6174], ["O", 0.5926, 0.8498, 0.918], ["O", 0.0113, 0.6939, 0.8567], ["O", 0.8107, 0.3917, 0.8604], ["Ti", 0.9314, 0.7297, 0.6427], ["O", 0.1282, 0.3375, 0.9633], ["Ti", 0.1149, 0.0663, 0.6557], ["Ti", 0.4494, 0.82, 0.6461], ["Ti", 0.8013, 0.4841, 0.9397], ["Ti", 0.2225, 0.2906, 0.7165], ["O", 0.1247, 0.5085, 0.865], ["O", 0.6573, 0.3486, 0.8024], ["O", 0.4962, 0.525, 0.9628], ["O", 0.4894, 0.7277, 0.7135], ["O", 0.342, 0.1949, 0.9609], ["O", 0.708, 0.3351, 0.6201], ["Ti", 0.6074, 0.4647, 0.8201], ["Ti", 0.2061, 0.0309, 0.7304], ["O", 0.0752, 0.7687, 0.6198], ["O", 0.0504, 0.5915, 0.7099], ["O", 0.6521, 0.9404, 0.6669], ["O", 0.6634, 0.8362, 0.9642], ["O", 0.0167, 0.9245, 0.7337], ["O", 0.8569, 0.9218, 0.7959], ["Ti", 0.5568, 0.9373, 0.886], ["O", 0.9745, 0.476, 0.9613], ["O", 0.3858, 0.9177, 0.8892], ["O", 0.0143, 0.4059, 0.6653], ["O", 0.9353, 0.9086, 0.8488], ["O", 0.0081, 0.9874, 0.6231], ["O", 0.2831, 0.1403, 0.9026], ["O", 0.7874, 0.7808, 0.6621], ["O", 0.2474, 0.2523, 0.6504], ["Ti", 0.446, 0.0915, 0.6458], ["O", 0.741, 0.6477, 0.8266], ["O", 0.5375, 0.5048, 0.6698], ["O", 0.2135, 0.203, 0.7484], ["O", 0.5082, 0.492, 0.6185], ["O", 0.4128, 0.1988, 0.6178], ["O", 0.4934, 0.9808, 0.6205], ["La", 0.4934, 0.3268, 0.7587], ["O", 0.8336, 0.1587, 0.9608], ["Ti", 0.4347, 0.5663, 0.6953], ["Ti", 0.2231, 0.8478, 0.6772], ["La", 0.2965, 0.3396, 0.9312], ["O", 0.245, 0.4696, 0.6928], ["O", 0.6166, 0.8408, 0.8631], ["Ti", 0.5053, 0.6771, 0.9437], ["O", 0.8712, 0.3497, 0.7205], ["O", 0.9593, 0.056, 0.6703], ["O", 0.2551, 0.9987, 0.6513], ["O", 0.578, 0.0473, 0.7119], ["O", 0.1814, 0.8701, 0.9606], ["O", 0.4142, 0.4299, 0.7213], ["O", 0.8293, 0.1215, 0.6221], ["La", 0.1516, 0.9201, 0.8711], ["Ti", 0.6241, 0.6536, 0.6424], ["O", 0.807, 0.9353, 0.7122], ["Ti", 0.6857, 0.2429, 0.7116], ["Ti", 0.7, 0.2114, 0.7897], ["O", 0.2808, 0.3464, 0.8778], ["O", 0.7388, 0.544, 0.9129], ["O", 0.6365, 0.2027, 0.7548], ["O", 0.0168, 0.8533, 0.9111]]}, "definitions": "The barrier for holes is the channel's valence edge less the insulator's, and that for electrons is the insulator's conduction edge less the channel's. By our own rule, the glass's valence edge passes over one filled level for every 20 anions, which in oxides usually puts it 0.2 to 0.7 eV under the highest, and with nitrogen can put it further. Its conduction edge passes over up to as many empty levels that are spread over fewer than ten atoms.", "run_times": ["r²SCAN and HSE06 on the channel's crystal (4 atoms): 11 s on 16 vCPUs (Intel Xeon).", "melt, quench and vibrations of the glass with PET-MAD, 6 runs (116 atoms): 938 to 2,749 s each on 4 vCPUs (AMD EPYC, Intel Xeon).", "r²SCAN relaxation of the glass in the DFT code, 6 runs (116 atoms): 180 to 1,814 s each on 16 vCPUs (AMD EPYC, Intel Xeon).", "levels of the glass in the DFT code, once with HSE06 and twice with dielectric-dependent PBE0, 6 runs (116 atoms): 400 to 1,444 s each on 16 vCPUs (AMD EPYC, Intel Xeon).", "melt and quench of the insulator on the channel with PET-MAD, 10 runs (293 atoms): 932 to 1,775 s each on 16 vCPUs (AMD EPYC).", "r²SCAN relaxation of the stack in the DFT code, 10 runs (383 atoms): 616 to 1,020 s each on 16 vCPUs (AMD EPYC, Intel Xeon)."]}